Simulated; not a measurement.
{"formula": "SrMg10Zn2", "space_group": "Fmmm", "property": "orbital make-up of the electronic states", "method": {"name": "r²SCAN, with Löwdin's projections of the states", "program": "our DFT code", "known_error": "In our tests on 61 crystals, our DFT code and VASP agreed within 0.05 eV on a centre and 1 point on a share nine times in ten, but another choice of orbitals often changes a share by 10 to 60% of itself, and typically moves a centre by 0.1 eV, or by 0.3 for an early metal's d and 0.7 for a metal's p."}, "notes": ["Our DFT code projects the states on free atoms' orbitals, made orthogonal by Löwdin's method, and our own script averages over energy, so counts and shares are approximate.", "A shell's centre is the mean energy of the middle 80% of its filled states, over all its element's atoms, and its marks are the means around their 10% and 90% points. Its count includes its share of the bonds, so a formally empty shell has one too.", "In our tests against measurement (in arXiv:1505.05245 and arXiv:2007.11150), r²SCAN put the d states of Zn and Cd 1.6 to 3.2 eV too high.", "Energies are from the Fermi level, and states are counted down to −17 eV. A shell may have gaps between its marks, so its centre is a mean and needn't be a level. Weight in a distant band can pull a mark far out, and the centre too.", "Densities of states are of both spins, and are converged to about 5%, except beside narrow peaks and in dips. Those at the Fermi level are averaged over about 0.1 eV, so beside a steep edge they take in its tail.", "The empty d shell of Sr is projected on for the shares, and not for the counts.", "The d shell of Sr is wide enough to take in part of the neighbours' states, so its weight at the Fermi level can be too high."], "caution": "Some of these results are doubtful; see the notes after them.", "values": {"filled_shells": {"Zn 3d": {"electrons_per_atom": 10.0, "centre_eV": -7.46, "lower_mark_eV": -7.7, "upper_mark_eV": -7.3}}, "states_at_the_fermi_level_per_eV_per_atom": 0.37, "mean_states_per_eV_per_atom_in_ranges_from_the_fermi_level": {"−1.5 to 0 eV": 0.43, "−0.3 to 0 eV": 0.47, "0 to 0.3 eV": 0.36, "0 to 1.5 eV": 0.35}, "shares_at_the_fermi_level_percent": {"Sr 4d": 22, "the rest": 78}, "states_at_the_fermi_level_per_eV_per_atom_of_its_element": {"Sr 4d": 1.04, "Zn 3d": 0.004}}, "structure": {"cell": {"a": 5.752, "b": 14.322, "c": 14.405}, "sites": [["Sr", "4a", 0, 0, 0], ["Mg", "8e", 0.25, 0.25, 0], ["Mg", "16m", 0, 0.1046, 0.3853], ["Mg", "16m", 0, 0.1697, 0.1813], ["Zn", "8d", 0.25, 0, 0.25]], "relaxed_in": "r²SCAN", "starting_structure": "a calculated one from the Alexandria database"}, "ground_state": {"method": "r²SCAN", "program": "our DFT code", "energy_above_hull_meV_per_atom": 20, "magnetic_order": "none"}, "notes_on_the_results": {"notes": ["Within 1.5 eV of the Fermi level the density of states, per eV and atom and averaged over about 0.1 eV, is highest (0.51) at −0.15 eV. Within 1.5 eV of the Fermi level it is lowest (0.32) at +0.45 eV.", "The rest of the states lies in shells that aren't named, such as most elements' outer s, or in no orbital, as between the atoms. At the Fermi level it is so large that the named shells are a poor description. Most metals' empty p shells aren't projected on, so their neighbours' counts and shares take in part of that weight."]}, "run_times": {"this_property": ["Our DFT code, r²SCAN single point with density of states, 2 runs (13 atoms, 7×7×7 k-mesh, 13×13×13 k-mesh for the density of states): 41 to 48 s each on 16 vCPUs (AMD EPYC).", "Of these, the runs added for the analysis of the shells (methods run: r²SCAN) used 13 vCPU-minutes.", "Of these, the runs added for the analysis of the Fermi level (methods run: r²SCAN) used 11 vCPU-minutes.", "A calculation may also rest on runs that weren't added for it."]}}